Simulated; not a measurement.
{"formula": "Ti6Sn5", "space_group": "Immm", "property": "a calculation that gave no result", "of": {"calculation": "magnetocrystalline anisotropy", "settings": {"functional": "r2SCAN", "self-consistent": false}}, "method": {"name": "magnetocrystalline anisotropy, for the crystal as relaxed in r²SCAN", "program": "dft"}, "notes": ["The remaining notes are on the crystal's structure and ground state.", "A real form can lie above another if it is made at high pressure or temperature. DFT can also misrank two forms, as r²SCAN puts rutile above anatase, and hcp Co above bcc."], "caution": "The crystal's structure or ground state is in some doubt; see the notes after the results.", "structure": {"cell": {"a": 5.708, "b": 9.089, "c": 16.578}, "sites": [["Ti", "4e", 0.2343, 0, 0], ["Ti", "4i", 0, 0, 0.3428], ["Ti", "8k", 0.25, 0.25, 0.25], ["Ti", "8l", 0, 0.2715, 0.0859], ["Sn", "4f", 0.255, 0.5, 0], ["Sn", "4i", 0, 0, 0.1695], ["Sn", "4j", 0.5, 0, 0.2929], ["Sn", "8l", 0, 0.3074, 0.3954]], "relaxed_in": "r²SCAN", "starting_structure": "a measured one from the Crystallography Open Database"}, "ground_state": {"method": "r²SCAN", "program": "dft", "energy_above_hull_meV_per_atom": 26, "magnetic_order": "antiferromagnetic", "kind_of_order_is_decided_in_this_method": false}, "notes_on_the_results": {"notes": ["The anisotropy is not settled, since the spins' response to spin–orbit coupling could not be solved.", "The remaining notes are on the crystal's structure and ground state.", "The crystal lies 26 meV per atom above another structure of this formula, a measured one (COD 1528037) in space group P6_3/mmc.", "The magnetic order is undecided, since the lowest states are too close to rank with confidence. DFT often gives a metal weak moments that the real one lacks, so this one's may not be real."]}, "run_times": {"this_calculation": ["r²SCAN single point with force-theorem magnetic anisotropy, stopped by an error (44 atoms, 48 k-points, spin-polarised): 19 min on 16 vCPUs (AMD EPYC)."]}}